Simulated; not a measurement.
{"formula": "Pd6Au5Zn", "space_group": "Cmmm", "property": "relaxed structure and formation energy", "method": {"name": "r²SCAN", "program": "dft", "known_error": "On alloys and other crystals with few anions or none in our tests, it missed measured formation enthalpies by 0.05 eV per atom and volumes by 1.5% on average. Its competing phases and elements may have used any of our builds. Put on one zero, their energies agreed within 0.13 meV per atom in nine of ten, but about one magnetic run in fifty ended in another state."}, "notes": ["DFT took every step of the relaxation. No distortion of lower symmetry was looked for, except any that an order of spins or orbitals brings, so the crystal may be unstable against one.", "The values with spin–orbit coupling rest on a further run, with no atom moved. All the others leave it out.", "The hull is built from a list of measured and predicted phases of these elements, in the same method. Most of those were relaxed by a learned potential and then loosely by DFT, which in a few left the potential's cell as it was.", "In our tests the cohesive energies of 22 transition metals missed by 0.4 eV per atom on average, and a compound carries its elements' errors in proportion.", "The states at the Fermi level are averaged over about 0.1 eV.", "A label such as Pd1 counts that element's sites, in the structure's order.", "The formation energy is relative to fcc Pd (ferromagnetic in r²SCAN, unlike the real metal; the moments lower that metal by about 10 meV per Pd atom), fcc Au and hcp Zn.", "Our list of phases has no other structure of this formula, so none was compared."], "caution": "Some of these results are doubtful; see the notes after them.", "values": {"formation_energy_eV_per_atom": -0.19, "energy_above_hull_meV_per_atom": 18, "cohesive_energy_eV_per_atom": 3.79, "band_gap_eV": 0.0, "states_at_fermi_level_per_eV_per_atom": 0.3, "unenhanced_sommerfeld_coefficient_mJ_per_K2_per_mol_of_atoms": 0.71, "density_g_per_cm3": 14.66, "volume_Å3_per_atom": 15.94, "magnetic_order": "none", "formation_energy_with_spin_orbit_eV_per_atom": -0.193, "band_gap_with_spin_orbit_eV": 0.0, "states_at_fermi_level_with_spin_orbit_per_eV_per_atom": 0.32, "dimensions_of_bonding": 3, "is_polar": false, "nearest_neighbours_Å": {"Pd–Zn": 2.66, "Pd–Au": 2.7}, "neighbours": {"Pd1": "2 Zn at 2.69 Å, 6 Au (2 at 2.73 and 4 at 2.81 Å) and 5 Pd (1 at 2.99 and 4 at 3.10 Å)", "Pd2": "1 Zn at 2.66 Å, 7 Au at 2.70 to 2.83 Å and 3 Pd (2 at 3.10 and 1 at 3.12 Å)", "Au1": "8 Pd (4 at 2.70 and 4 at 2.81 Å) and 4 Au at 3.16 Å", "Au2": "8 Pd (4 at 2.77, 2 at 2.81 and 2 at 2.83 Å) and 6 Au (4 at 3.16 and 2 at 3.19 Å)", "Au3": "8 Pd (6 at 2.73 and 2 at 2.75 Å), 4 Au (2 at 3.09 and 2 at 3.19 Å) and 2 Zn at 3.20 Å", "Zn": "8 Pd (4 at 2.66 and 4 at 2.69 Å) [cube]"}, "shortest_distances_of_other_pairs_Å": {"Au–Zn": 3.19}, "lowest_mixture_of_other_formulas": [{"formula": "PdAu", "space_group": "I4_1/amd", "share_of_atoms": 0.667, "formation_energy_eV_per_atom": -0.111, "structure_is_from": "our own calculations"}, {"formula": "Pd2AuZn", "space_group": "P4/mmm", "share_of_atoms": 0.333, "formation_energy_eV_per_atom": -0.401, "structure_is_from": "Alexandria"}], "energy_above_that_mixture_meV_per_atom": 18}, "structure": {"cell": {"a": 4.468, "b": 13.413, "c": 6.385}, "sites": [["Pd", "4k", 0, 0, 0.2659], ["Pd", "8n", 0, 0.3395, 0.256], ["Au", "2b", 0.5, 0, 0], ["Au", "4i", 0, 0.1669, 0], ["Au", "4j", 0, 0.1707, 0.5], ["Zn", "2c", 0.5, 0, 0.5]], "relaxed_in": "r²SCAN", "before_relaxation": {"source": "a calculated one from the Alexandria database", "space_group": "Cmmm", "cell": {"a": 4.497, "b": 13.501, "c": 6.497}, "sites": [["Pd", "4k", 0, 0, 0.2654], ["Pd", "8n", 0, 0.3392, 0.2559], ["Au", "2b", 0.5, 0, 0], ["Au", "4i", 0, 0.167, 0], ["Au", "4j", 0, 0.1705, 0.5], ["Zn", "2c", 0.5, 0, 0.5]]}}, "notes_on_the_results": {"notes": ["Started from a learned potential's guess instead, DFT relaxes the crystal into another form, which isn't clearly lower.", "The relaxed crystal is itself among the listed phases, one from Alexandria.", "No lower state came from starting with parallel spins."]}, "run_times": {"relaxation_and_ground_state": ["The learned potential PET-MAD, first guess at the structure, which DFT may not use (12 atoms): 15 s on 4 vCPUs (AMD EPYC).", "r²SCAN single point, 8 runs (12 atoms): from 18 s (48 k-points, spin-polarised) to 51 s (162 k-points, spin-polarised, light settings) on 4 vCPUs, summing to 3.9 min.", "r²SCAN single point, 2 runs (12 atoms, 480 k-points): 10 to 15 s each on 16 vCPUs (AMD EPYC).", "r²SCAN relaxation, 3 runs (12 atoms): from 13 s (192 k-points, 6 steps) to 29 s (480 k-points, 6 steps) on 16 vCPUs (AMD EPYC), summing to 57 s.", "r²SCAN relaxation (12 atoms, 72 k-points, 5 steps): 21 s on 4 vCPUs (AMD EPYC).", "r²SCAN single point with band energies (12 atoms, 216 k-points, bands at 214 k-points): 23 s on 16 vCPUs (AMD EPYC).", "r²SCAN single point with density of states (12 atoms, 135 k-points, 1,080-point k-mesh for the density of states): 13 s on 16 vCPUs (AMD EPYC).", "r²SCAN+SOC single point with density of states (12 atoms, 135 k-points, 1,080-point k-mesh for the density of states): 48 s on 16 vCPUs (AMD EPYC).", "Together these used 62 vCPU-minutes."]}}